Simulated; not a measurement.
{"formula": "NiRh2S4", "space_group": "Fd-3m", "property": "phonon-limited electrical resistivity", "method": {"name": "An attempt at harmonic phonons and their coupling to the electrons by linear response in r²SCAN, without spin–orbit coupling, and then at the Boltzmann equation, whose result our own script scales to the converged plasma energy", "program": "dft", "known_error": "In our tests it gave 0.35 to 1.6 times the measured resistivities of 37 compounds, and typically 0.85 times."}, "notes": ["Spin fluctuations are left out, and if they are strong here they would add to the resistivity.", "The remaining notes are on the crystal's structure and ground state.", "Without a U, r²SCAN can turn an insulating sulfide or selenide with moments into a metal, as r²SCAN did GaV₄S₈ in our tests, though most such metals had no gap in HSE06 either."], "caution": "Some of these results are doubtful; see the notes after them.", "structure": {"origin_choice": 2, "cell": {"a": 9.682}, "sites": [["Ni", "8a", 0.125, 0.125, 0.125], ["Rh", "16d", 0.5, 0.5, 0.5], ["S", "32e", 0.2554, 0.2554, 0.2554]], "relaxed_in": "r²SCAN", "starting_structure": "a calculated one from the Materials Project"}, "values": {"resistivity_300K_microohm_cm": null}, "ground_state": {"method": "r²SCAN", "program": "dft", "energy_above_hull_meV_per_atom": 0, "magnetic_order": "antiferromagnetic"}, "notes_on_the_results": {"notes": ["No value is given. The ground state has moments, which a run in PBEsol didn't keep, and this calculation is of the crystal without them.", "The run's numbers follow all the same. They may be far off.", "The DFT code relaxed the crystal again in r²SCAN, where its volume is 0.5% smaller. Linear response gave its harmonic phonons and their coupling to the electrons, on a mesh that stands for a supercell 14 Å wide. The electrons' smearing of 0.4 eV, with which the phonons were calculated, can hide a weak charge-density wave. For the sums over the Fermi surface, the phonons and their coupling were interpolated onto a much denser mesh.", "By the Boltzmann equation, phonons give a perfect crystal 65.4 μΩ cm at 300 K.", "Carriers, in r²SCAN: a plasma energy of 2.77 eV, 0.55 states per eV per atom at the Fermi level, and a root mean square speed of 0.29 × 10⁶ m/s.", "Scattering: λ = 0.43, and λ_tr = 0.43 with each collision counted by how much it turns the current. Half of λ_tr comes from phonons under 18.5 meV. The lifetime, by Drude's formula, is 9.78 fs.", "In μΩ cm, the resistivity is 1207 λ_tr over the square of the plasma energy in eV, times 0.92 for how fully 300 K excites the phonons, and times 1.04 for the rest: the current favours the states that scatter least, and the bands change within kT of the Fermi level. With only the temperature and the phonons' excitation changed, as in Ziman's formula, it rises by 0.383% per K at 300 K, and falls to 8.5 μΩ cm at 77 K, where that formula errs high. Half of the resistivity at 77 K comes from phonons under 14.1 meV.", "The mean free path, weighted by the current, is 3.53 nm. A square wire 8 nm wide along an edge of the cubic cell would have 78.0 μΩ cm, if its walls scatter every electron diffusely. That isn't converged, so it isn't among the values.", "By Drude's formula, the resistivity is scaled from the plasma energy on the Fermi surface's mesh to the converged one. The mean free path isn't scaled, and its change with the mesh isn't given. With an eighth of the points on the mesh for the Fermi surface, the resistivity comes out 7% lower, and the wire's differs by 28%. That is usually mostly the coarser mesh's own error, and no error bar. The density of states on the mesh for the Fermi surface is 4% below the converged one, so λ is probably about as much too low. The figure that is given for the states at the Fermi level is the converged one, and not the mesh's. The phonons' own mesh wasn't refined.", "The remaining notes are on the crystal's structure and ground state.", "Only some starts reach its moments, and DFT often gives such a metal moments that the real one lacks, so this one's may not be real."]}, "run_times": {"this_property": ["r²SCAN single point, 2 runs (14 atoms): 7 s (4×4×4 k-mesh) and 10 s (432 k-points) on 4 vCPUs (AMD EPYC).", "r²SCAN relaxation (14 atoms, 6×6×6 k-mesh, 5 steps): 12 s on 16 vCPUs (AMD EPYC).", "r²SCAN DFPT electron–phonon coupling with its ground state, Boltzmann resistivity and Eliashberg equations (14 atoms, 4×4×4 k-mesh, 2×2×2 q-mesh, 12×12×12 fine k- and q-mesh): 47 min on 16 vCPUs (AMD EPYC).", "Together these used 13 vCPU-hours."]}}